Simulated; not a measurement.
{"formula": "C15H13FN2S", "space_group": "P-1", "property": "relaxed structure and formation energy", "method": {"name": "r²SCAN+rVV10", "program": "dft", "known_error": "On molecular and organic crystals with hydrogen in our tests, none with a Hubbard U, it put 14 formation energies 0.1 eV per atom below their measured enthalpies, and made volumes 5% too small, on average. Its competing phases and elements may have used any of our builds. Put on one zero, their energies agreed within 0.13 meV per atom in nine of ten, but about one magnetic run in fifty ended in another state."}, "notes": ["The hull is built from a list of measured and predicted phases of these elements, in the same method. Most of those were relaxed by a learned potential and then loosely by DFT, which in a few left the potential's cell as it was.", "The formation energy leaves out zero-point energy, which matters with so much hydrogen.", "The cohesive energy is relative to free atoms, and not to free molecules.", "An organic compound can lie far above the hull and still keep, since its bonds change only over high barriers.", "The groups are judged by their atoms' distances, and leave out bonds to metals.", "A label such as C1 counts that element's sites, in the structure's order.", "The formation energy is relative to graphite, H₂ molecules, N₂ molecules, orthorhombic S₈ and F₂ molecules.", "Our list of phases has no other structure of this formula, so none was compared.", "In a crystal of molecules, the gap in r²SCAN+rVV10 was typically 35 to 45% narrower than by G₀W₀ in our tests."], "caution": "Some of these results are doubtful; see the notes after them.", "values": {"formation_energy_eV_per_atom": -0.077, "energy_above_hull_meV_per_atom": 220, "cohesive_energy_eV_per_atom": 5.06, "band_gap_eV": 2.89, "gap_is_direct": true, "least_direct_gap_eV": 2.89, "density_g_per_cm3": 1.47, "volume_Å3_per_atom": 9.62, "magnetic_order": "none", "covalent_groups_of_non_metals_per_formula_unit": {"C15H13FN2S": 1}, "dimensions_of_bonding": 0, "is_polar": false, "nearest_neighbours_Å": {"C–H": 1.08, "C–N": 1.33, "C–F": 1.35, "C–C": 1.37, "C–S": 1.73}, "neighbours": {"C1, C2, C4, C8, C9 and C11": "1 H at 1.08 Å and 2 C at 1.37 to 1.42 Å (C–C–C 118 to 121°)", "C3": "1 F at 1.35 Å and 2 C at 1.38 Å", "C5 and C12": "3 C at 1.38 to 1.49 Å", "C6": "1 H at 1.08 Å, 1 N at 1.36 Å and 1 C at 1.37 Å (N–C–C 119°)", "C7": "2 N at 1.33 and 1.39 Å and 1 C at 1.40 Å", "C10": "3 H at 1.09 Å and 1 C at 1.49 Å", "C13": "1 C at 1.39 Å, 1 N at 1.40 Å (C–C–N 105°) and 1 S at 1.73 Å", "C14": "1 N at 1.36 Å and 2 C at 1.39 and 1.46 Å", "C15": "3 H at 1.09 Å and 1 S at 1.82 Å", "H1, H2, H3, H4, H5, H6, H7, H8, H9, H10, H11, H12 and H13": "1 C at 1.08 to 1.09 Å", "N1": "3 C (1 at 1.36, 1 at 1.39 and 1 at 1.40 Å)", "N2": "2 C at 1.33 and 1.36 Å (106° apart)", "S": "2 C at 1.73 and 1.82 Å (103° apart)", "F": "1 C at 1.35 Å"}, "lowest_mixture_of_other_formulas": [{"formula": "C", "share_of_atoms": 0.43}, {"formula": "CH4", "space_group": "I-43m", "share_of_atoms": 0.195, "formation_energy_eV_per_atom": -0.258, "structure_is_from": "the Materials Project"}, {"formula": "NH4F", "space_group": "P-43m", "share_of_atoms": 0.188, "formation_energy_eV_per_atom": -0.962, "structure_is_from": "our own calculations"}, {"formula": "(NH4)2S", "space_group": "Fm-3m", "share_of_atoms": 0.129, "formation_energy_eV_per_atom": -0.377, "structure_is_from": "OQMD"}, {"formula": "(NH4)2S5", "space_group": "P2_1/c", "share_of_atoms": 0.059, "formation_energy_eV_per_atom": -0.3, "structure_is_from": "the Materials Project"}], "energy_above_that_mixture_meV_per_atom": 220}, "structure": {"cell": {"a": 8.081, "b": 8.894, "c": 9.632, "alpha": 111.24, "beta": 103.06, "gamma": 95.91}, "sites": [["C", "2i", 0.0016, 0.1363, 0.1991], ["C", "2i", 0.0445, 0.7366, 0.9845], ["C", "2i", 0.064, 0.7528, 0.3929], ["C", "2i", 0.0805, 0.6052, 0.4068], ["C", "2i", 0.1112, 0.8366, 0.9156], ["C", "2i", 0.128, 0.3323, 0.0605], ["C", "2i", 0.1792, 0.2031, 0.2426], ["C", "2i", 0.1956, 0.8917, 0.4659], ["C", "2i", 0.236, 0.5967, 0.4987], ["C", "2i", 0.2997, 0.9139, 0.9686], ["C", "2i", 0.3505, 0.8801, 0.5555], ["C", "2i", 0.3731, 0.7334, 0.5729], ["C", "2i", 0.4174, 0.3505, 0.236], ["C", "2i", 0.4572, 0.2722, 0.3376], ["C", "2i", 0.4831, 0.3329, 0.7469], ["H", "2i", -0.0259, 0.4995, 0.3456], ["H", "2i", 0.0427, 0.9417, 0.7469], ["H", "2i", 0.1303, 0.7167, 0.0775], ["H", "2i", 0.1867, 0.4062, 0.0096], ["H", "2i", 0.1804, 1.0045, 0.4502], ["H", "2i", 0.2523, 0.4817, 0.5096], ["H", "2i", 0.3194, 1.029, 0.9524], ["H", "2i", 0.3565, 0.9395, 0.091], ["H", "2i", 0.3714, 0.8329, 0.9013], ["H", "2i", 0.3799, 0.6704, 0.2399], ["H", "2i", 0.4333, 0.2694, 0.8115], ["H", "2i", 0.4097, 0.2758, 0.6247], ["H", "2i", 0.4577, 0.9854, 0.6113], ["N", "2i", 0.2376, 0.3024, 0.1731], ["N", "2i", 0.3115, 0.1836, 0.3414], ["S", "2i", 0.4552, 0.5437, 0.8345], ["F", "2i", 0.0869, 0.2385, 0.697]], "relaxed_in": "r²SCAN+rVV10", "before_relaxation": {"source": "a measured one from the Crystallography Open Database", "space_group": "P-1", "cell": {"a": 8.677, "b": 9.015, "c": 9.969, "alpha": 110.22, "beta": 107.15, "gamma": 97.6}, "sites": [["C", "2i", 0.0048, 0.1371, 0.1975], ["C", "2i", 0.0482, 0.7407, 0.9836], ["C", "2i", 0.0841, 0.7469, 0.4012], ["C", "2i", 0.098, 0.6033, 0.4167], ["C", "2i", 0.109, 0.8351, 0.9128], ["C", "2i", 0.1157, 0.3224, 0.0556], ["C", "2i", 0.177, 0.1989, 0.2375], ["C", "2i", 0.2153, 0.8832, 0.4703], ["C", "2i", 0.2501, 0.5972, 0.5057], ["C", "2i", 0.2931, 0.9037, 0.9594], ["C", "2i", 0.3667, 0.8753, 0.5583], ["C", "2i", 0.3877, 0.7329, 0.5783], ["C", "2i", 0.4021, 0.3405, 0.2276], ["C", "2i", 0.4464, 0.2686, 0.3306], ["C", "2i", 0.4826, 0.3453, 0.7476], ["H", "2i", 0.0067, 0.512, 0.3681], ["H", "2i", 0.0318, 0.9232, 0.7535], ["H", "2i", 0.1245, 0.7221, 0.0598], ["H", "2i", 0.1522, 0.3846, 0.008], ["H", "2i", 0.2026, 0.9791, 0.4581], ["H", "2i", 0.2611, 0.5008, 0.5176], ["H", "2i", 0.3111, 0.966, 0.9019], ["H", "2i", 0.34, 0.9734, 0.0671], ["H", "2i", 0.3459, 0.8156, 0.9391], ["H", "2i", 0.4045, 0.664, 0.2243], ["H", "2i", 0.4186, 0.2768, 0.7782], ["H", "2i", 0.4343, 0.3113, 0.6384], ["H", "2i", 0.4572, 0.9672, 0.6055], ["N", "2i", 0.2286, 0.2937, 0.1672], ["N", "2i", 0.3075, 0.1823, 0.3361], ["S", "2i", 0.4814, 0.5554, 0.8428], ["F", "2i", 0.066, 0.2474, 0.6872]]}}, "measured": ["Measured at 298 K: a = 8.677 Å, b = 9.015 Å, c = 9.969 Å, α = 110.22°, β = 107.15° and γ = 97.60° (Wen et al., Green Chemistry, 2020; COD 7239835). The relaxed volume is 8.8% smaller. In the measured cell, the relaxed fractional coordinates put every atom but H within 0.22 Å of its measured place, and every H within 0.60 Å. A measured place of H is often rough, above all where it was found with X-rays, which hardly see H and put it too near the atom that it is bonded to."], "notes_on_the_results": {"notes": ["DFT reaches this structure both by itself and after a learned potential has taken the relaxation's first steps. No distortion of lower symmetry was looked for, except any that an order of spins or orbitals brings, so the crystal may be unstable against one.", "Its volume ends 9% smaller and its cell's a ends 7% shorter than in the measured structure from which it began. The calculation leaves out thermal and zero-point expansion.", "The strongest bonds, judged by their lengths, form separate C₁₅H₁₃N₂SF groups, and the shortest contact between those is H–H at 2.43 Å. Between atoms other than H it is C–F at 3.11 Å.", "The NH₄F in the mixture lies 11 meV per atom below a measured form, which is in space group P6_3mc (COD 2107259).", "No moments survive from a start with parallel spins.", "The band gap is direct, at the zone-boundary point k = (0.5, 0.5, −0.5). Here k is in the reciprocal axes of the conventional cell."]}, "run_times": {"relaxation_and_ground_state": ["The learned potential PET-MAD, first guess at the structure, which DFT may not use (64 atoms): 59 s on 4 vCPUs (AMD EPYC).", "r²SCAN+rVV10 single point, 2 runs (64 atoms, 18 k-points, spin-polarised): 9 s each on 16 vCPUs (AMD EPYC).", "r²SCAN+rVV10 relaxation, 5 runs (64 atoms): from 7 s (18 k-points, 2 steps) to 53 s (12 k-points, 13 steps) on 16 vCPUs, summing to 2.6 min.", "r²SCAN+rVV10 single point with band energies, 3 runs (64 atoms, 18 k-points): from 27 s (bands at 30 k-points) to 48 s (bands at 78 k-points) on 16 vCPUs (Intel Xeon), summing to 1.7 min.", "Together these used 78 vCPU-minutes."]}}